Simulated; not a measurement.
{"material": "amorphous SiO₂/largely crystalline HfO₂ with an oxide layer of 50% Dy and 50% Hg", "family": "dipole layers between amorphous silica and largely crystalline hafnia", "design": {"dopant": "Hg", "codopant": "Dy", "share": 50}, "added_cations_1e14_per_cm2": {"Dy": 3.63, "Hg": 3.63}, "method": "Learned potentials made this structure. NEP89 quenched the two films, and PET-MAD relaxed them, and then, with every mass set to 25 u, melted the middle of the stack at 5000 K, held it at 3200 K for 4.5 ps, cooled it to 1400 K in 9 ps and then to 100 K, and relaxed it. r²SCAN in our DFT code at 500 eV (PAW, Γ point, dipole correction) then relaxed it for up to 12 steps, towards 0.12 eV/Å. Atoms tagged 0 stayed where the potentials put them, and those tagged 2 moved as one body. The undoped stacks' and crystalline oxides' values were calculated beforehand in our DFT code, with the same PAW files. A threshold shift is the vacuum step of a blank, which is the same stack with a layer of HfO₂, less this stack's. The learned potential is poor for open 4f shells, so it melted Y in place of Dy, and only the DFT relaxation tells the two apart. There Dy is trivalent, with its 4f electrons held in the core, so their levels are left out of the gap.", "check_against_measurements": "This method missed its check: for six elements, differences between mean shifts were 0.32 V off, where 0.25 was allowed and predicting no change gives 0.44. That supports a large change's direction, and not its size. The other quantities are unchecked. Measured with Dy alone, in other stacks: about −0.25 V from a 1 nm cap, of which an unknown share reached the interface (Van Elshocht et al., Journal of Vacuum Science and Technology B 27, 209, 2009). No measured shift was compared for Hg.", "limits": "There is no silicon channel, gate metal or fixed charge, and the layer was put at the interface by hand. The potentials have no explicit long-range electrostatics. PET-MAD's energies favour large dipoles more than r²SCAN's do, so it probably exaggerates differences between layers. The slab's free faces can set its gap. The melt's height is fixed by an assumed volume for each oxide, which the added thickness mostly repeats.", "note": "This is one small glass. Its step scatters from glass to glass by 0.6 to 1.2 V, depending on the layer, so only the mean of many is a prediction. A state's shares are as our DFT code divides it among the atoms, and another division would give other shares.", "caution": "Some of these results are doubtful; see the notes after them.", "zero_of_the_shifts": "The blank only adds HfO₂ to HfO₂, which should shift nothing, yet its vacuum step lies 0.26 ± 0.05 V from that of the stack with no layer, for an unknown cause. So the zero of these shifts is unsure by about that much, and those from the blank were mostly more negative than the measured ones.", "r2SCAN": {"vacuum_step_hafnia_less_silica_eV": 0.181, "slab_gap_eV": 1.859, "highest_filled_state_shares": {"O": 0.95, "Si": 0.0, "Hf": 0.05, "Hg": 0.0, "Dy": 0.0}, "lowest_empty_state_shares": {"O": 0.51, "Si": 0.04, "Hf": 0.02, "Hg": 0.42, "Dy": 0.01}, "threshold_shift_V": -1.774, "largest_force_left_eV_per_angstrom": 0.626, "dopants": {"Dy": {"effective_coordination_number": 5.31, "oxygen_bond_angstrom": 2.265, "share_of_its_oxygens_on_Si": 0.23, "share_of_its_oxygens_on_Hf": 0.82}, "Hg": {"effective_coordination_number": 2.33, "oxygen_bond_angstrom": 2.08, "share_of_its_oxygens_on_Si": 0.38, "share_of_its_oxygens_on_Hf": 0.62}}, "Si_O_Si_bridges": 44, "oxygens_on_one_Si": 8, "O_O_bonds": 0}, "structure_from_the_learned_potentials": {"cell_angstrom": [10.5, 10.5, 29.0], "elements": "O O O Si O O Si O O Si Si Si O O Si Si O Si O Si O Si Si Si O O Si O Si O O O Si Si O O Si O O Si O O Si O O O O O O O O O O Si O Si Si O O Si O O O O O O O O Si O O O O O O O Hf Hf Hf Hf Hf Hf O Hf O Hf O O O O Hf O Hf O O O Hf O O Hf O O O O O O Hf Hf O O O O Hf Hf O O O O O O O O O O Hf O O O O O Hf Hf Hf Hf O Hf O Hf O O O O O Hf O Hg Dy O Hg O O O O O O Hg O Dy Hg O Dy Dy", "tags": "100100001000001110111101111100100010100001000010111100110001100001110101211222212111111212221122221122111111212121212111212221212211222212121221111111111111111111", "positions_angstrom": [[1.083, 8.016, 11.581], [1.394, 6.51, 7.389], [8.62, 4.161, 5.132], [0.66, 6.599, 10.883], [8.257, 10.079, 8.671], [5.277, 7.773, 5.603], [3.845, 8.242, 6.171], [9.301, 0.424, 6.57], [5.009, 8.323, 10.137], [4.896, 7.31, 8.882], [1.675, 0.043, 8.757], [8.517, 4.153, 8.26], [9.757, 8.275, 7.303], [2.667, 0.768, 7.72], [8.531, 10.032, 10.281], [7.199, 2.359, 10.933], [5.927, 2.246, 11.935], [6.628, 7.547, 6.457], [4.343, 5.914, 9.515], [0.997, 9.674, 11.374], [4.157, 2.11, 9.993], [7.504, 7.791, 12.272], [4.367, 3.67, 6.174], [4.616, 8.242, 11.736], [10.088, 9.904, 10.583], [10.015, 5.653, 11.587], [8.518, 5.126, 11.158], [8.153, 5.185, 18.2], [2.022, 5.938, 6.006], [6.277, 7.185, 8.024], [7.881, 8.735, 10.992], [3.202, 4.806, 6.04], [3.911, 0.792, 6.71], [8.727, 9.536, 7.221], [6.579, 2.656, 9.445], [3.847, 7.892, 7.775], [9.054, 6.608, 17.96], [3.892, 2.138, 5.752], [4.679, 3.568, 7.764], [0.535, 7.675, 8.109], [0.061, 2.708, 6.3], [8.158, 3.558, 11.533], [7.195, 4.681, 5.802], [7.486, 8.92, 6.389], [1.434, 8.998, 8.353], [0.747, 5.16, 5.29], [8.301, 8.006, 13.63], [3.81, 9.864, 5.929], [0.008, 7.021, 9.471], [7.961, 0.928, 10.919], [5.983, 8.224, 12.639], [0.906, 10.322, 12.806], [7.202, 4.192, 7.34], [10.064, 4.243, 5.951], [7.498, 6.22, 11.771], [3.575, 5.591, 10.929], [5.148, 2.332, 8.692], [7.341, 6.294, 5.741], [0.371, 0.977, 8.556], [4.329, 2.574, 11.584], [2.045, 10.403, 10.331], [2.702, 7.331, 5.417], [9.688, 4.899, 7.402], [8.979, 2.593, 8.376], [5.714, 4.137, 5.324], [1.967, 5.658, 10.713], [4.029, 4.179, 11.531], [8.35, 5.059, 9.558], [9.943, 1.676, 7.424], [3.951, 6.762, 11.985], [5.21, 1.019, 7.705], [3.798, 9.455, 12.299], [9.985, 0.809, 23.868], [4.936, 4.748, 17.92], [4.147, 9.763, 17.934], [1.236, 3.202, 21.852], [2.988, 4.62, 22.334], [1.236, 1.957, 23.44], [8.241, 7.202, 23.444], [7.294, 1.447, 16.481], [6.488, 4.621, 22.333], [3.562, 2.831, 15.851], [6.773, 2.815, 18.171], [7.977, 9.733, 19.194], [9.704, 6.295, 16.503], [4.95, 3.364, 19.477], [9.958, 4.365, 20.294], [8.247, 8.451, 21.861], [4.368, 8.628, 15.231], [1.237, 5.73, 22.053], [9.988, 9.866, 22.346], [1.239, 8.452, 21.86], [1.203, 3.73, 19.56], [3.125, 7.108, 19.885], [9.992, 8.498, 23.823], [2.987, 8.5, 23.816], [8.237, 1.955, 23.438], [2.985, 3.252, 23.809], [3.365, 0.724, 15.507], [8.279, 3.376, 19.558], [9.986, 3.251, 23.814], [4.736, 0.482, 22.05], [1.261, 8.983, 15.142], [3.44, 2.572, 17.786], [6.366, 9.45, 20.244], [1.406, 2.863, 15.421], [3.183, 0.808, 18.811], [3.333, 5.984, 18.252], [4.739, 5.734, 22.045], [3.389, 4.748, 15.398], [6.485, 3.251, 23.804], [3.145, 4.378, 20.055], [2.985, 9.868, 22.343], [2.68, 9.286, 16.373], [2.992, 6.057, 23.862], [2.38, 7.551, 17.377], [8.239, 0.478, 22.054], [1.611, 4.85, 17.939], [5.611, 2.846, 15.788], [4.764, 1.458, 19.733], [2.987, 0.812, 23.865], [8.252, 3.372, 15.971], [1.235, 0.48, 22.055], [4.734, 3.208, 21.85], [6.486, 9.869, 22.342], [6.564, 4.254, 20.282], [6.489, 6.058, 23.861], [6.565, 0.155, 15.112], [8.243, 3.202, 21.852], [8.24, 5.731, 22.05], [10.349, 0.953, 18.409], [6.669, 4.517, 16.72], [4.735, 1.958, 23.434], [4.74, 7.204, 23.44], [9.988, 6.056, 23.866], [9.988, 4.617, 22.338], [10.01, 9.806, 19.774], [1.239, 7.203, 23.445], [8.569, 1.331, 19.477], [6.49, 8.5, 23.814], [2.962, 9.779, 20.234], [4.738, 8.456, 21.858], [6.484, 0.811, 23.863], [4.575, 8.571, 19.638], [10.131, 3.013, 18.22], [4.018, 6.587, 15.0], [1.192, 8.289, 19.446], [10.162, 6.893, 19.085], [1.178, 1.385, 14.055], [1.472, 1.757, 19.501], [9.207, 0.734, 16.819], [6.866, 10.348, 17.712], [1.48, 10.23, 17.826], [8.092, 7.992, 17.993], [5.098, 7.378, 18.155], [8.806, 1.417, 13.714], [6.474, 6.274, 15.874], [6.294, 8.403, 16.512], [10.063, 8.428, 14.401], [3.608, 1.88, 12.824], [10.354, 4.212, 16.414], [4.715, 0.128, 13.882]]}, "structure_after_r2SCAN": {"cell_angstrom": [10.5, 10.5, 29.0], "elements": "O O O Si O O Si O O Si Si Si O O Si Si O Si O Si O Si Si Si O O Si O Si O O O Si Si O O Si O O Si O O Si O O O O O O O O O O Si O Si Si O O Si O O O O O O O O Si O O O O O O O Hf Hf Hf Hf Hf Hf O Hf O Hf O O O O Hf O Hf O O O Hf O O Hf O O O O O O Hf Hf O O O O Hf Hf O O O O O O O O O O Hf O O O O O Hf Hf Hf Hf O Hf O Hf O O O O O Hf O Hg Dy O Hg O O O O O O Hg O Dy Hg O Dy Dy", "tags": "100100001000001110111101111100100010100001000010111100110001100001110101211222212111111212221122221122111111212121212111212221212211222212121221111111111111111111", "positions_angstrom": [[1.061, 8.017, 11.622], [1.394, 6.51, 7.389], [8.62, 4.161, 5.132], [0.663, 6.586, 10.902], [8.257, 10.079, 8.671], [5.277, 7.773, 5.603], [3.845, 8.242, 6.171], [9.301, 0.424, 6.57], [5.057, 8.354, 10.098], [4.896, 7.31, 8.882], [1.675, 0.043, 8.757], [8.517, 4.153, 8.26], [9.757, 8.275, 7.303], [2.667, 0.768, 7.72], [8.478, 9.948, 10.253], [7.216, 2.288, 10.939], [5.914, 2.188, 11.913], [6.628, 7.547, 6.457], [4.328, 5.933, 9.515], [0.887, 9.642, 11.339], [4.133, 2.163, 9.983], [7.564, 7.713, 12.232], [4.367, 3.67, 6.174], [4.693, 8.313, 11.692], [10.042, 9.782, 10.469], [10.024, 5.616, 11.595], [8.533, 5.055, 11.171], [8.408, 5.127, 17.754], [2.022, 5.938, 6.006], [6.277, 7.185, 8.024], [7.857, 8.62, 10.902], [3.202, 4.806, 6.04], [3.911, 0.792, 6.71], [8.727, 9.536, 7.221], [6.589, 2.592, 9.456], [3.847, 7.892, 7.775], [9.255, 6.57, 17.582], [3.892, 2.138, 5.752], [4.679, 3.568, 7.764], [0.535, 7.675, 8.109], [0.061, 2.708, 6.3], [8.191, 3.478, 11.523], [7.195, 4.681, 5.802], [7.486, 8.92, 6.389], [1.434, 8.998, 8.353], [0.747, 5.16, 5.29], [8.515, 8.023, 13.466], [3.81, 9.864, 5.929], [0.043, 7.005, 9.482], [7.954, 0.832, 10.974], [6.057, 8.184, 12.594], [0.507, 10.44, 12.717], [7.202, 4.192, 7.34], [10.064, 4.243, 5.951], [7.504, 6.127, 11.807], [3.592, 5.644, 10.94], [5.148, 2.332, 8.692], [7.341, 6.294, 5.741], [0.371, 0.977, 8.556], [4.344, 2.643, 11.554], [1.974, 10.402, 10.369], [2.702, 7.331, 5.417], [9.688, 4.899, 7.402], [8.979, 2.593, 8.376], [5.714, 4.137, 5.324], [1.978, 5.652, 10.775], [4.135, 4.256, 11.528], [8.35, 5.033, 9.575], [9.943, 1.676, 7.424], [3.932, 6.876, 11.944], [5.21, 1.019, 7.705], [3.966, 9.62, 12.176], [10.196, 0.793, 23.405], [5.103, 4.648, 17.427], [4.465, 9.6, 17.492], [1.447, 3.186, 21.389], [3.2, 4.604, 21.87], [1.447, 1.941, 22.976], [8.453, 7.186, 22.98], [7.638, 1.54, 16.18], [6.699, 4.605, 21.869], [3.819, 2.87, 15.497], [6.989, 2.812, 17.744], [8.192, 9.706, 18.781], [9.869, 6.301, 16.064], [5.152, 3.293, 19.073], [10.182, 4.322, 19.819], [8.458, 8.435, 21.397], [4.694, 8.653, 14.879], [1.449, 5.714, 21.589], [10.2, 9.85, 21.883], [1.451, 8.435, 21.396], [1.428, 3.615, 19.144], [3.272, 7.049, 19.538], [10.203, 8.482, 23.359], [3.198, 8.484, 23.353], [8.448, 1.939, 22.975], [3.197, 3.236, 23.345], [3.578, 0.708, 15.231], [8.506, 3.352, 19.17], [10.198, 3.235, 23.35], [4.948, 0.465, 21.586], [1.736, 8.616, 14.524], [3.633, 2.556, 17.411], [6.55, 9.454, 19.752], [1.656, 2.912, 15.127], [3.474, 0.71, 18.281], [3.523, 5.894, 17.937], [4.95, 5.718, 21.582], [3.703, 4.711, 14.806], [6.696, 3.235, 23.34], [3.358, 4.345, 19.594], [3.197, 9.852, 21.879], [2.934, 9.159, 15.946], [3.203, 6.041, 23.398], [2.637, 7.484, 17.022], [8.451, 0.462, 21.59], [1.798, 4.788, 17.514], [5.855, 2.705, 15.389], [5.028, 1.375, 19.221], [3.198, 0.795, 23.401], [8.494, 3.345, 15.571], [1.446, 0.463, 21.592], [4.946, 3.192, 21.386], [6.698, 9.853, 21.878], [6.779, 4.235, 19.801], [6.7, 6.042, 23.397], [7.185, 0.483, 14.383], [8.454, 3.186, 21.388], [8.451, 5.715, 21.586], [10.637, 0.881, 17.912], [6.863, 4.487, 16.31], [4.947, 1.941, 22.97], [4.952, 7.188, 22.976], [10.199, 6.04, 23.402], [10.2, 4.601, 21.874], [10.226, 9.774, 19.256], [1.45, 7.187, 22.981], [8.75, 1.262, 18.824], [6.701, 8.484, 23.35], [3.18, 9.755, 19.747], [4.95, 8.44, 21.394], [6.696, 0.795, 23.399], [4.756, 8.477, 19.314], [10.365, 2.93, 17.8], [4.288, 6.593, 14.614], [1.418, 8.257, 19.067], [10.417, 6.828, 18.632], [1.294, 1.384, 13.925], [1.715, 1.636, 18.998], [9.621, 0.788, 16.144], [7.231, 10.247, 17.113], [1.715, 10.14, 17.301], [8.284, 7.91, 17.642], [5.338, 7.172, 17.932], [9.047, 0.066, 13.63], [6.702, 6.24, 15.495], [6.369, 8.227, 16.383], [10.396, 7.749, 14.442], [3.619, 1.966, 12.805], [10.562, 4.17, 16.06], [5.01, 0.274, 13.659]]}, "notes_on_the_results": {"known_limit": "Where our DFT code holds a lanthanide's 4f shell in the core, it uses pslibrary's PAW files with an added f projector. That projector was set by agreement with VASP, so a repeat in VASP isn't wholly independent. "}, "run_times": ["melt and quench of 2 cells with the learned potential PET-MAD, 64 runs (162 atoms): 2,277 to 5,205 s each on 4 vCPUs (AMD EPYC, Intel Xeon).", "r²SCAN relaxation in our DFT code, 122 runs (162 atoms): 187 to 1,549 s each on 16 vCPUs (AMD EPYC, Intel Xeon).", "HSE06 single point in our DFT code, 3 runs (162 atoms): 560 to 1,473 s each on 16 vCPUs (AMD EPYC, Intel Xeon)."]}